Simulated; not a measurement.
{"formula": "HgCdSeS", "space_group": "R3m", "property": "point defect", "of": {"defect": "Pm on Hg's site"}, "method": {"name": "HSE06 supercell at one k-point, with the atoms held where r²SCAN+rVV10 left them after a search in PBEsol, and corrected for its size, with the 4f electrons of Pm held in the core, as many as Pm³⁺ has", "program": "VASP 6.6.1, with our DFT code for the band gap and the permittivities, and pydefect 0.10.1 for the correction", "known_error": "This sort of defect wasn't checked systematically, but donors' levels deeper than 0.1 eV were 0.3 eV from measured ones on average, and anion vacancies' 0.5 eV; any level at which the 4f shell of Pm gains or loses an electron is missing, and so is any charge that needs one."}, "notes": ["A shallow level's depth isn't the hybrid's own, since the model takes its mass and permittivity from the study in r²SCAN.", "The remaining notes are on the crystal's structure and ground state.", "The ground state's two gaps alone don't show whether spin–orbit coupling has inverted the bands."], "caution": "Some of these results are doubtful; see the notes after them.", "structure": {"cell": {"a": 4.239, "c": 20.782}, "sites": [["Hg", "3a", 0, 0, 0], ["Cd", "3a", 0, 0, 0.4917], ["Se", "3a", 0, 0, 0.6192], ["S", "3a", 0, 0, 0.1227]], "relaxed_in": "r²SCAN+rVV10", "starting_structure": "a calculated one from the Alexandria database"}, "values": {"host_band_gap_eV": 0.69, "stable_charges": [1, 0], "transition_levels": [{"charges": "+1/0", "above_valence_band_eV": 0.69, "below_conduction_band_eV": 0.0, "kind": "shallow donor"}]}, "ground_state": {"method": "r²SCAN+rVV10", "program": "our DFT code", "energy_above_hull_meV_per_atom": 37, "magnetic_order": "none"}, "notes_on_the_results": {"notes": ["Charges from +1 to −1 were calculated, in a supercell of 48 atoms whose images lie 11.2 Å apart. There, at one mean-value k-point, away from Γ, VASP relaxed ten defect structures with PBEsol, and then, with r²SCAN+rVV10, the best at each charge that the defect held. A relaxation stops, often at its first step in the second functional, once it is predicted to gain under 4 meV more in the first or 8 meV in the second, and that gain is counted. One that runs out of steps may have up to 50 meV left. The size correction (after Kumagai and Oba) uses a static permittivity of 13.1 to 15.6 by axis, from our DFT code's perturbation theory with r²SCAN. That functional gives this crystal a direct gap of only 0.21 eV, so the permittivity is a rough one, from a coarse k-mesh that avoids the points of high symmetry.", "VASP then ran HSE06 on two of the defect's structures and on the perfect cell, with the atoms held. Those are the states that were stable in r²SCAN or might become so, and the hybrid hasn't tested any other charge. The valence-band top is the perfect cell's highest level, moved by r²SCAN's step from its k-point to the true top, and the gap of 0.7 eV is HSE06's by our DFT code. These values leave out spin–orbit coupling, which narrows the ground state's gap by 0.08 eV.", "As the Fermi level rises through the gap, the defect's charge goes from +1 to 0. (+1/0) is shallow: no deeper state of its electron was found, and a hydrogen-like model with a calculated band mass of 0.069 free-electron masses binds it by under 0.01 eV. No negative state was found to be stable in the gap.", "Counting from the valence-band top, the study from r²SCAN+rVV10's energies, in the same gap, has (+1/0) shallow, under 0.01 eV from the conduction-band bottom by a hydrogen-like model.", "At a charge of +1, it has 1 S at 2.67 Å and 3 Se at 2.77 Å, where Hg had 1 S at 2.55 Å and 3 Se at 2.64 Å.", "In HSE06 some of the charge is in a band at a charge of 0, so that state is left out.", "The 4f electrons of Pm are held in the core, so any band edge, level or trapping that they would bring is left out. At a charge of −1 the extra electrons spread widely from each of the search's usual starting structures that settled in PBEsol, whose conduction band lies too low. So four distorted starting structures were relaxed again at a k-point where that band lies 0.64 eV higher. None gave a settled structure with those electrons localised in the gap. A DX centre isn't ruled out.", "These further numbers aren't settled. A state at a charge of 0 isn't counted, since some of the charge is in a band. If it is counted, then by HSE06's own states, at +1 and 0, (+1/0) lies 0.95 eV inside the conduction band. The energy of so spread an electron depends on the cell. At its one k-point, the perfect crystal's lowest empty level lies 1.16 eV above the conduction-band bottom, and the electron gains up to 0.10 eV by exchange with itself.", "With so narrow a gap in r²SCAN the bands are far from parabolic, so the band mass is rough, and so is a shallow level's depth. Only the nearest neighbours are listed, so longer bonds may be left out.", "The remaining notes are on the crystal's structure and ground state.", "In r²SCAN+rVV10, a gap as narrow as this crystal's is often half the real one, or less."]}, "run_times": {"this_property": ["Our DFT code, r²SCAN single point, 2 runs (4 atoms): 6 s (108 k-points) and 12 s (392 k-points) on 4 vCPUs (AMD EPYC).", "Our DFT code, r²SCAN single point with band energies, 4 runs (4 atoms, 242 k-points): from 7 s (bands at 12 k-points) to 20 s (bands at 150 k-points) on 4 vCPUs (AMD EPYC), summing to 45 s.", "Our DFT code, HSE06 single point with band energies, 2 runs (4 atoms, 196 k-points): 29 s (bands at 1 k-point) and 58 s (bands at 3 k-points) on 16 vCPUs (AMD EPYC).", "Our DFT code, r²SCAN single point with band energies (4 atoms, 196 k-points, bands at 4 k-points): 8 s on 4 vCPUs (Intel Xeon Platinum 8488C).", "Our DFT code, r²SCAN DFPT permittivity and Born charges with their ground state (4 atoms, 108 k-points): 4.6 min on 4 vCPUs (Intel Xeon Platinum 8259CL).", "Our DFT code, r²SCAN DFPT Γ-point phonons with their ground state (4 atoms, 108 k-points): 3.9 min on 4 vCPUs (Intel Xeon 6975P-C).", "pydefect, finite-size charge corrections, 10 runs: 2 to 3 s each on 4 vCPUs (AMD EPYC), summing to 27 s.", "Its runs, timed or not, include those on the perfect crystal, and the semilocal search for the defect's structures."]}}